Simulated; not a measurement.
{"formula": "CdS", "space_group": "F-43m", "property": "phonon spectrum", "method": {"name": "harmonic phonons by finite displacements in r²SCAN", "program": "The DFT code for the forces and phonopy 4.13 for the interpolation, with our own scripts for the force constants and sums", "known_error": "In our tests of r²SCAN on insulators without moments, the highest optical frequency at Γ, without any longitudinal shift, was typically 1.3% from the measured one (91 crystals) and the entropy at 298 K 1.2% (62), with nine in ten within about 6 and 4%, but one soft polar mode was 30% too low."}, "notes": ["The force constants are from frozen waves at 11 distinct wavevectors, on a superlattice that is at least 20 Å across.", "The LO–TO splitting is from Born charges and ε∞ found by perturbation theory with r²SCAN.", "The optical frequencies at Γ are without the shift of the longitudinal modes.", "The sums over the modes are given whether or not the crystal survives to each temperature, and leave out anharmonicity and thermal expansion.", "An instability between the calculated wavevectors could be missed, as could a weak one to a uniform strain.", "The Debye temperature is that of a Debye spectrum with the same mean frequency, and can lie far from the usual one, which rests on the sound waves.", "The dispersion's lines are in the reciprocal axes of the conventional cell, and run from Γ up to the wave that doubles the primitive cell. A point with * is interpolated, which is least sure for the lowest branches, and can make a real mode imaginary. At ζ = 0 the longitudinal modes have their shift for that direction.", "The remaining notes are on the crystal's structure and ground state.", "The gap in r²SCAN is typically 20 to 30% too narrow, by our tests."], "values": {"has_imaginary_modes": false, "highest_frequency_cm-1": 296, "optical_frequencies_at_gamma_cm-1": [228, 228, 228], "highest_longitudinal_frequency_at_gamma_cm-1": 293, "frequencies_at_zone_boundary_cm-1": {"L": [41, 41, 136, 247, 247, 296], "X": [54, 54, 147, 270, 270, 286]}, "dispersion_cm-1": {"(ζ, 0, 0)": {"ζ = 0": [0, 0, 0, 228, 228, 293], "ζ = 1/4*": [28, 28, 54, 236, 236, 291], "ζ = 1/2": [47, 47, 102, 251, 251, 291], "ζ = 3/4*": [53, 53, 135, 265, 265, 288], "ζ = 1": [54, 54, 147, 270, 270, 286]}, "(ζ, ζ, 0)": {"ζ = 0": [0, 0, 0, 228, 228, 293], "ζ = 1/4": [27, 43, 78, 234, 243, 293], "ζ = 1/2": [45, 69, 121, 248, 268, 292], "ζ = 3/4": [53, 73, 138, 263, 276, 288], "ζ = 1": [54, 54, 147, 270, 270, 286]}, "(ζ, ζ, ζ)": {"ζ = 0": [0, 0, 0, 228, 228, 293], "ζ = 1/8*": [20, 20, 54, 232, 232, 294], "ζ = 1/4*": [34, 34, 98, 239, 239, 295], "ζ = 3/8*": [40, 40, 126, 246, 246, 295], "ζ = 1/2": [41, 41, 136, 247, 247, 296]}}, "density_of_states": {"bin_width_cm-1": 20, "percent_of_modes": [0, 3, 20, 10, 1, 3, 11, 1, 0, 0, 0, 2, 15, 16, 17]}, "mean_frequency_cm-1": 173, "mean_frequency_by_element_cm-1": {"Cd": 98, "S": 247}, "debye_temperature_of_the_mean_frequency_K": 332, "widest_gap_cm-1": 81, "branch_groups": [{"branches": 3, "range_cm-1": [0, 147], "kinetic_energy_percent": {"Cd": 89, "S": 11}}, {"branches": 2, "range_cm-1": [228, 276], "kinetic_energy_percent": {"S": 88, "Cd": 12}}, {"branches": 1, "range_cm-1": [286, 296], "kinetic_energy_percent": {"S": 92}}], "zero_point_energy_meV_per_atom": 32.1, "vibrational_free_energy_meV_per_atom": {"50 K": 31, "100 K": 25, "200 K": 3, "298 K": -29, "600 K": -172, "1000 K": -421}, "vibrational_entropy_J_per_K_mol_atoms": {"50 K": 6.4, "100 K": 14.6, "200 K": 27.5, "298 K": 36.4, "600 K": 53.1, "1000 K": 65.7}, "isochoric_heat_capacity_J_per_K_mol_atoms": {"50 K": 8.8, "100 K": 15.2, "200 K": 21.3, "298 K": 23.2, "600 K": 24.5, "1000 K": 24.8}, "isochoric_specific_heat_at_298_K_J_per_g_K": 0.321, "mean_on_site_force_constant_N_per_m": {"Cd": 94, "S": 124}, "rms_displacement_along_one_axis_at_298_K_Å": {"Cd": 0.133, "S": 0.118}, "rms_displacement_along_one_axis_at_0_K_Å": {"Cd": 0.047, "S": 0.053}}, "measured": ["Measured on CdS (wurtzite, P63mc): Debye temperature 215 K (calorimetric, low-temperature limit).", "Measured on CdS (P63mc): Debye temperature 210 K (300 K).", "Measured on CdS (P63mc): heat capacity 47.38 J/(mol K).", "Measured on CdS (P63mc): heat capacity 47.6 J/(mol K) (300 K).", "Measured on CdS (F-43m): highest zone-centre phonon 246 cm⁻¹ (film, 4.1 nm, 100 K, in situ resonant Raman).", "Measured on CdS (wurtzite, P63mc): standard entropy 71 J/(mol K) (298 K).", "Measured on CdS (greenockite, P63mc): standard entropy 70.3 J/(mol K).", "Measured: zone-centre LO phonon 305 cm⁻¹ (zincblende, approximate)."], "structure": {"cell": {"a": 5.878}, "sites": [["Cd", "4a", 0, 0, 0], ["S", "4c", 0.25, 0.25, 0.25]], "relaxed_in": "r²SCAN", "starting_structure": "a measured one from the Crystallography Open Database"}, "ground_state": {"method": "r²SCAN", "program": "dft", "energy_above_hull_meV_per_atom": 0, "magnetic_order": "none"}, "notes_on_the_results": {"notes": ["The zone's boundary is listed only where a wave doubles the cell. The softest mode there has 84% of its kinetic energy on Cd and 16% on S, and moves the atoms mostly across the wavevector. Cd moves furthest."]}, "run_times": {"this_property": ["r²SCAN single point, 10 runs: from 2 s (2 atoms, 8×8×8 k-mesh) to 20 s (8 atoms, 128 k-points) on 4 vCPUs, summing to 2.1 min.", "r²SCAN single point, 14 runs (16 atoms, 64 k-points): 13 to 29 s each on 16 vCPUs, summing to 5.2 min.", "r²SCAN DFPT permittivity and Born charges with their ground state (2 atoms, 7×7×7 k-mesh, 8×8×8 k-mesh for the field's response in a reduced basis): 16 s on 4 vCPUs (AMD EPYC).", "phonopy, phonon spectrum and thermal properties from given force constants (2 atoms): 2 s on 4 vCPUs (AMD EPYC).", "phonopy, phonon density of states from given force constants (2 atoms): 2 s on 4 vCPUs (AMD EPYC).", "phonopy, phonon dispersion from given force constants (2 atoms): 2 s on 4 vCPUs (AMD EPYC).", "Together these used 94 vCPU-minutes."]}}